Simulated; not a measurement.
{"material": "amorphous Zr₀.₈Y₀.₂O₁.₉ on 4H-SiC", "family": "amorphous insulators on GaN and silicon carbide", "design": {"channel": "4H-SiC", "host": "Zr", "guest": "Y", "share": 0.2, "nitrogen": 0}, "what": "one periodic stack of amorphous Zr₀.₈Y₀.₂O₁.₉ and 4H-SiC(0001), with two interfaces", "formula": "Y6Zr24C120H24O69Si120", "method": "Quenched from the melt with the learned potential PET-MAD, and partly relaxed in r²SCAN with the channel's inner planes held. The barriers use this stack's line-up, HSE06 edges for the channel, and dielectric-dependent PBE0 edges for the vibrating glass. The channel is two mirrored halves, whose backs are capped with hydrogen and face each other across a gap.", "check_against_measurements": {"summary": "Barriers for holes were compared with 18 photoemission values from three groups, mostly of simple oxides on GaN. A change of insulator within one group's values was 0.63 eV off, against 1.03 eV for predicting no change, but among the metal oxides alone it was hardly better than predicting no change. Barriers for electrons failed the same check (1.6 eV off, no better than no change), and oxynitrides, the interface's own dipole and the other properties are unchecked.", "properties": {"barrier for holes": {"bar": "missed, with an error in a change of 0.63 eV, where 0.5 was allowed and predicting no change gives 1.03", "least_change_taken_as_resolved": "0.65 eV"}}, "failed": {"barrier for electrons": "an error in a change of 1.63 eV, against a bar of 0.50 and 1.60 for predicting no change"}}, "known_limit": "Against 12 measured cases on GaN and SiC, ten of this method's conduction edges were within about 0.8 eV, as often high as low. MgO's was about 3 eV too low, and that of an oxide of Al and Ti 1.5 eV too high. So a change in the barrier for electrons between insulators was no better than predicting none.", "caveats": ["By our own rule, a cell is partly crystallised if its cations' strongest Bragg peak is over half a perfect crystal's. Glassy ones have 0.15 to 0.4 of it, and some lie between.", "The hybrid's gaps of these glasses can miss those of real films by about 2 eV either way. Silica's is 9.9 eV against a measured 8.9 (Afanas'ev and Stesmans, 2000), and MgO's barriers on GaN are 2.3 eV for holes and 0.1 for electrons, against a measured 1.2 and 2.8 (Supardan and colleagues, 2019)."], "quench_ps": 13.8, "partly_crystallised": false, "strongest_bragg_peak_of_the_cations": 0.297, "barriers_ev": {"electrons": 0.178, "holes": 2.279}, "r2scan_gap_at_one_k_point_ev": 2.468, "largest_force_left_ev_angstrom": 0.096, "structure_from_learned_potential": {"lattice_angstrom": [[9.228, 5.328, 0.0], [-9.228, 5.328, 0.0], [0.0, 0.0, 43.642]], "sites_fractional": [["Si", 0.0007, 0.5039, 0.6284], ["Si", 0.1661, 0.8341, 0.627], ["Si", 0.996, 0.9966, 0.6292], ["Si", 0.1621, 0.3298, 0.6294], ["Si", 0.3328, 0.6661, 0.6272], ["Si", 0.3373, 0.172, 0.6295], ["Si", 0.498, 0.4996, 0.629], ["Si", 0.665, 0.8339, 0.6278], ["Si", 0.4994, 0.0004, 0.6277], ["Si", 0.6691, 0.3361, 0.6272], ["Si", 0.8341, 0.6663, 0.6268], ["Si", 0.8307, 0.1673, 0.6292], ["C", 0.1664, 0.6674, 0.6131], ["C", 0.3335, 0.0027, 0.6141], ["C", 0.1656, 0.1647, 0.615], ["C", 0.3307, 0.4971, 0.6144], ["C", 0.4993, 0.8338, 0.6135], ["C", 0.5019, 0.3356, 0.6139], ["C", 0.6657, 0.6664, 0.614], ["C", 0.8328, 0.002, 0.6144], ["C", 0.6665, 0.1677, 0.6136], ["C", 0.8345, 0.5011, 0.6131], ["C", 0.9991, 0.8337, 0.6133], ["C", 0.9977, 0.3342, 0.6147], ["Si", 0.1663, 0.6665, 0.5701], ["Si", 0.3334, 0.0008, 0.5705], ["Si", 0.1664, 0.1661, 0.5711], ["Si", 0.3326, 0.499, 0.5707], ["Si", 0.4999, 0.8335, 0.5702], ["Si", 0.5, 0.3336, 0.5705], ["Si", 0.6662, 0.6663, 0.5704], ["Si", 0.8335, 0.0008, 0.5707], ["Si", 0.6669, 0.1668, 0.5703], ["Si", 0.8337, 0.5001, 0.57], ["Si", 0.9998, 0.8337, 0.5701], ["Si", 0.9995, 0.3334, 0.5708], ["C", 0.1667, 0.5, 0.5559], ["C", 0.3333, 0.8333, 0.5559], ["C", 0.1667, 1.0, 0.5559], ["C", 0.3333, 0.3333, 0.5559], ["C", 0.5, 0.6667, 0.5559], ["C", 0.5, 0.1667, 0.5559], ["C", 0.6667, 0.5, 0.5559], ["C", 0.8333, 0.8333, 0.5559], ["C", 0.6667, 1.0, 0.5559], ["C", 0.8333, 0.3333, 0.5559], ["C", 0.0, 0.6667, 0.5559], ["C", 0.0, 0.1667, 0.5559], ["Si", 0.1667, 0.5, 0.5125], ["Si", 0.3333, 0.8333, 0.5125], ["Si", 0.1667, 1.0, 0.5125], ["Si", 0.3333, 0.3333, 0.5125], ["Si", 0.5, 0.6667, 0.5125], ["Si", 0.5, 0.1667, 0.5125], ["Si", 0.6667, 0.5, 0.5125], ["Si", 0.8333, 0.8333, 0.5125], ["Si", 0.6667, 1.0, 0.5125], ["Si", 0.8333, 0.3333, 0.5125], ["Si", 0.0, 0.6667, 0.5125], ["Si", 0.0, 0.1667, 0.5125], ["C", 0.1667, 0.6667, 0.4981], ["C", 0.3333, 0.0, 0.4981], ["C", 0.1667, 0.1667, 0.4981], ["C", 0.3333, 0.5, 0.4981], ["C", 0.5, 0.8333, 0.4981], ["C", 0.5, 0.3333, 0.4981], ["C", 0.6667, 0.6667, 0.4981], ["C", 0.8333, 0.0, 0.4981], ["C", 0.6667, 0.1667, 0.4981], ["C", 0.8333, 0.5, 0.4981], ["C", 0.0, 0.8333, 0.4981], ["C", 0.0, 0.3333, 0.4981], ["Si", 0.1667, 0.6667, 0.4548], ["Si", 0.3333, 0.0, 0.4548], ["Si", 0.1667, 0.1667, 0.4548], ["Si", 0.3333, 0.5, 0.4548], ["Si", 0.5, 0.8333, 0.4548], ["Si", 0.5, 0.3333, 0.4548], ["Si", 0.6667, 0.6667, 0.4548], ["Si", 0.8333, 0.0, 0.4548], ["Si", 0.6667, 0.1667, 0.4548], ["Si", 0.8333, 0.5, 0.4548], ["Si", 0.0, 0.8333, 0.4548], ["Si", 0.0, 0.3333, 0.4548], ["C", 1.0, 0.5, 0.4406], ["C", 0.1667, 0.8333, 0.4406], ["C", 0.0, 0.0, 0.4406], ["C", 0.1667, 0.3333, 0.4406], ["C", 0.3333, 0.6667, 0.4406], ["C", 0.3333, 0.1667, 0.4406], ["C", 0.5, 0.5, 0.4406], ["C", 0.6667, 0.8333, 0.4406], ["C", 0.5, 1.0, 0.4406], ["C", 0.6667, 0.3333, 0.4406], ["C", 0.8333, 0.6667, 0.4406], ["C", 0.8333, 0.1667, 0.4406], ["Si", 1.0, 0.5, 0.3972], ["Si", 0.1667, 0.8333, 0.3972], ["Si", 0.0, 0.0, 0.3972], ["Si", 0.1667, 0.3333, 0.3972], ["Si", 0.3333, 0.6667, 0.3972], ["Si", 0.3333, 0.1667, 0.3972], ["Si", 0.5, 0.5, 0.3972], ["Si", 0.6667, 0.8333, 0.3972], ["Si", 0.5, 1.0, 0.3972], ["Si", 0.6667, 0.3333, 0.3972], ["Si", 0.8333, 0.6667, 0.3972], ["Si", 0.8333, 0.1667, 0.3972], ["C", 0.1667, 0.6667, 0.3827], ["C", 0.3333, 0.0, 0.3827], ["C", 0.1667, 0.1667, 0.3827], ["C", 0.3333, 0.5, 0.3827], ["C", 0.5, 0.8333, 0.3827], ["C", 0.5, 0.3333, 0.3827], ["C", 0.6667, 0.6667, 0.3827], ["C", 0.8333, 0.0, 0.3827], ["C", 0.6667, 0.1667, 0.3827], ["C", 0.8333, 0.5, 0.3827], ["C", 0.0, 0.8333, 0.3827], ["C", 0.0, 0.3333, 0.3827], ["H", 0.1667, 0.6667, 0.3582], ["H", 0.3333, 0.0, 0.3582], ["H", 0.1667, 0.1667, 0.3582], ["H", 0.3333, 0.5, 0.3582], ["H", 0.5, 0.8333, 0.3582], ["H", 0.5, 0.3333, 0.3582], ["H", 0.6667, 0.6667, 0.3582], ["H", 0.8333, 0.0, 0.3582], ["H", 0.6667, 0.1667, 0.3582], ["H", 0.8333, 0.5, 0.3582], ["H", 0.0, 0.8333, 0.3582], ["H", 0.0, 0.3333, 0.3582], ["Si", 0.9999, 0.4964, 0.0009], ["Si", 0.1698, 0.84, 0.0015], ["Si", 0.9993, 0.0004, 0.9994], ["Si", 0.172, 0.3311, 0.9959], ["Si", 0.3302, 0.6692, 0.0006], ["Si", 0.3437, 0.1693, 0.0], ["Si", 0.5056, 0.503, 0.9981], ["Si", 0.6636, 0.8295, 0.999], ["Si", 0.5049, 0.0017, 0.0002], ["Si", 0.6715, 0.3374, 0.0005], ["Si", 0.8402, 0.6679, 0.0011], ["Si", 0.8334, 0.1632, 0.9968], ["C", 0.1648, 0.6678, 0.015], ["C", 0.3388, 0.0026, 0.0149], ["C", 0.1715, 0.1664, 0.0129], ["C", 0.3363, 0.5014, 0.0119], ["C", 0.4999, 0.8328, 0.0142], ["C", 0.5045, 0.3381, 0.0141], ["C", 0.6696, 0.6663, 0.0137], ["C", 0.8313, 0.9977, 0.0135], ["C", 0.671, 0.1695, 0.0138], ["C", 0.8363, 0.5001, 0.0153], ["C", 0.0019, 0.8364, 0.0149], ["C", 0.0033, 0.3296, 0.0123], ["Si", 0.1662, 0.6668, 0.058], ["Si", 0.3344, 0.0006, 0.058], ["Si", 0.1674, 0.1669, 0.0568], ["Si", 0.3337, 0.4997, 0.0567], ["Si", 0.5002, 0.8334, 0.0576], ["Si", 0.5006, 0.3345, 0.0576], ["Si", 0.6668, 0.6665, 0.0574], ["Si", 0.8328, 0.9997, 0.057], ["Si", 0.668, 0.1673, 0.0573], ["Si", 0.8337, 0.4997, 0.0581], ["Si", 0.0001, 0.8341, 0.058], ["Si", 0.0006, 0.3319, 0.0566], ["C", 0.1667, 0.5, 0.072], ["C", 0.3333, 0.8333, 0.072], ["C", 0.1667, 1.0, 0.072], ["C", 0.3333, 0.3333, 0.072], ["C", 0.5, 0.6667, 0.072], ["C", 0.5, 0.1667, 0.072], ["C", 0.6667, 0.5, 0.072], ["C", 0.8333, 0.8333, 0.072], ["C", 0.6667, 1.0, 0.072], ["C", 0.8333, 0.3333, 0.072], ["C", 0.0, 0.6667, 0.072], ["C", 0.0, 0.1667, 0.072], ["Si", 0.1667, 0.5, 0.1154], ["Si", 0.3333, 0.8333, 0.1154], ["Si", 0.1667, 1.0, 0.1154], ["Si", 0.3333, 0.3333, 0.1154], ["Si", 0.5, 0.6667, 0.1154], ["Si", 0.5, 0.1667, 0.1154], ["Si", 0.6667, 0.5, 0.1154], ["Si", 0.8333, 0.8333, 0.1154], ["Si", 0.6667, 1.0, 0.1154], ["Si", 0.8333, 0.3333, 0.1154], ["Si", 0.0, 0.6667, 0.1154], ["Si", 0.0, 0.1667, 0.1154], ["C", 0.1667, 0.6667, 0.1298], ["C", 0.3333, 0.0, 0.1298], ["C", 0.1667, 0.1667, 0.1298], ["C", 0.3333, 0.5, 0.1298], ["C", 0.5, 0.8333, 0.1298], ["C", 0.5, 0.3333, 0.1298], ["C", 0.6667, 0.6667, 0.1298], ["C", 0.8333, 0.0, 0.1298], ["C", 0.6667, 0.1667, 0.1298], ["C", 0.8333, 0.5, 0.1298], ["C", 0.0, 0.8333, 0.1298], ["C", 0.0, 0.3333, 0.1298], ["Si", 0.1667, 0.6667, 0.1731], ["Si", 0.3333, 0.0, 0.1731], ["Si", 0.1667, 0.1667, 0.1731], ["Si", 0.3333, 0.5, 0.1731], ["Si", 0.5, 0.8333, 0.1731], ["Si", 0.5, 0.3333, 0.1731], ["Si", 0.6667, 0.6667, 0.1731], ["Si", 0.8333, 0.0, 0.1731], ["Si", 0.6667, 0.1667, 0.1731], ["Si", 0.8333, 0.5, 0.1731], ["Si", 0.0, 0.8333, 0.1731], ["Si", 0.0, 0.3333, 0.1731], ["C", 1.0, 0.5, 0.1874], ["C", 0.1667, 0.8333, 0.1874], ["C", 0.0, 0.0, 0.1874], ["C", 0.1667, 0.3333, 0.1874], ["C", 0.3333, 0.6667, 0.1874], ["C", 0.3333, 0.1667, 0.1874], ["C", 0.5, 0.5, 0.1874], ["C", 0.6667, 0.8333, 0.1874], ["C", 0.5, 1.0, 0.1874], ["C", 0.6667, 0.3333, 0.1874], ["C", 0.8333, 0.6667, 0.1874], ["C", 0.8333, 0.1667, 0.1874], ["Si", 1.0, 0.5, 0.2308], ["Si", 0.1667, 0.8333, 0.2308], ["Si", 0.0, 0.0, 0.2308], ["Si", 0.1667, 0.3333, 0.2308], ["Si", 0.3333, 0.6667, 0.2308], ["Si", 0.3333, 0.1667, 0.2308], ["Si", 0.5, 0.5, 0.2308], ["Si", 0.6667, 0.8333, 0.2308], ["Si", 0.5, 1.0, 0.2308], ["Si", 0.6667, 0.3333, 0.2308], ["Si", 0.8333, 0.6667, 0.2308], ["Si", 0.8333, 0.1667, 0.2308], ["C", 0.1667, 0.6667, 0.2452], ["C", 0.3333, 0.0, 0.2452], ["C", 0.1667, 0.1667, 0.2452], ["C", 0.3333, 0.5, 0.2452], ["C", 0.5, 0.8333, 0.2452], ["C", 0.5, 0.3333, 0.2452], ["C", 0.6667, 0.6667, 0.2452], ["C", 0.8333, 0.0, 0.2452], ["C", 0.6667, 0.1667, 0.2452], ["C", 0.8333, 0.5, 0.2452], ["C", 0.0, 0.8333, 0.2452], ["C", 0.0, 0.3333, 0.2452], ["H", 0.1667, 0.6667, 0.2697], ["H", 0.3333, 0.0, 0.2697], ["H", 0.1667, 0.1667, 0.2697], ["H", 0.3333, 0.5, 0.2697], ["H", 0.5, 0.8333, 0.2697], ["H", 0.5, 0.3333, 0.2697], ["H", 0.6667, 0.6667, 0.2697], ["H", 0.8333, 0.0, 0.2697], ["H", 0.6667, 0.1667, 0.2697], ["H", 0.8333, 0.5, 0.2697], ["H", 0.0, 0.8333, 0.2697], ["H", 0.0, 0.3333, 0.2697], ["O", 0.7461, 0.7204, 0.907], ["O", 0.524, 0.5136, 0.9585], ["O", 0.2329, 0.6443, 0.9047], ["O", 0.7043, 0.8314, 0.7338], ["O", 0.1294, 0.4078, 0.7778], ["O", 0.9022, 0.3924, 0.858], ["O", 0.3108, 0.6742, 0.9631], ["O", 0.2679, 0.222, 0.7241], ["O", 0.1166, 0.0504, 0.7767], ["Zr", 0.2048, 0.6963, 0.6936], ["O", 0.6836, 0.3436, 0.6654], ["O", 0.5102, 0.0126, 0.6651], ["O", 0.465, 0.5848, 0.8134], ["O", 0.1394, 0.312, 0.6666], ["Zr", 0.9636, 0.3578, 0.8143], ["Zr", 0.095, 0.6048, 0.8672], ["Zr", 0.0336, 0.1144, 0.8588], ["O", 0.9993, 0.4994, 0.9632], ["O", 0.1885, 0.321, 0.9588], ["O", 0.9921, 0.1606, 0.739], ["O", 0.3601, 0.0265, 0.9091], ["O", 0.9814, 0.6786, 0.8454], ["O", 0.6448, 0.8121, 0.9615], ["O", 0.9752, 0.18, 0.8209], ["O", 0.8229, 0.1448, 0.9597], ["Zr", 0.6262, 0.2597, 0.7687], ["O", 0.5741, 0.289, 0.72], ["O", 0.5333, 0.8634, 0.8412], ["Zr", 0.413, 0.4201, 0.8447], ["O", 0.0287, 0.995, 0.9017], ["O", 0.9815, 0.9744, 0.667], ["O", 0.2711, 0.7997, 0.8506], ["O", 0.6898, 0.5805, 0.7146], ["O", 0.6141, 0.0718, 0.7377], ["Y", 0.1814, 0.0141, 0.697], ["O", 0.6356, 0.3706, 0.9033], ["O", 0.6376, 0.132, 0.894], ["O", 0.7347, 0.2666, 0.8094], ["Zr", 0.0005, 0.2824, 0.7011], ["Zr", 0.6666, 0.2824, 0.8604], ["O", 0.4685, 0.1082, 0.847], ["Zr", 0.3633, 0.7128, 0.8166], ["O", 0.7912, 0.7583, 0.7827], ["O", 0.235, 0.2728, 0.8715], ["O", 0.1721, 0.8494, 0.9639], ["O", 0.8209, 0.9869, 0.8753], ["Y", 0.2701, 0.0421, 0.8139], ["O", 0.6028, 0.4198, 0.8428], ["O", 0.9957, 0.0023, 0.9618], ["O", 0.3485, 0.1861, 0.6672], ["Zr", 0.1161, 0.5753, 0.7572], ["O", 0.7729, 0.7313, 0.8461], ["O", 0.1728, 0.5247, 0.8339], ["O", 0.3128, 0.273, 0.8071], ["O", 0.6701, 0.3488, 0.9625], ["Zr", 0.6398, 0.1595, 0.6952], ["O", 0.6695, 0.8318, 0.6651], ["Zr", 0.442, 0.9461, 0.8779], ["O", 0.9697, 0.8828, 0.7227], ["O", 0.1294, 0.4721, 0.7168], ["Zr", 0.6386, 0.7859, 0.8659], ["O", 0.0018, 0.5195, 0.6666], ["O", 0.3147, 0.7032, 0.733], ["O", 0.6373, 0.4441, 0.7762], ["O", 0.9907, 0.6665, 0.9045], ["Zr", 0.4165, 0.9041, 0.7521], ["Y", 0.8051, 0.972, 0.9299], ["O", 0.1658, 0.8332, 0.6647], ["Zr", 0.4594, 0.3852, 0.7058], ["O", 0.5516, 0.8498, 0.903], ["Y", 0.1904, 0.1406, 0.9339], ["Zr", 0.8294, 0.5074, 0.6985], ["Zr", 0.9371, 0.797, 0.8772], ["Zr", 0.916, 0.9516, 0.7584], ["O", 0.3703, 0.174, 0.9623], ["O", 0.0745, 0.966, 0.8437], ["O", 0.5145, 0.0135, 0.9629], ["Zr", 0.7855, 0.7914, 0.6943], ["O", 0.299, 0.9166, 0.7174], ["O", 0.4919, 0.4931, 0.6664], ["O", 0.5054, 0.7918, 0.7777], ["O", 0.4692, 0.5778, 0.8783], ["O", 0.822, 0.1705, 0.668], ["Y", 0.4379, 0.6471, 0.9278], ["Zr", 0.5423, 0.1651, 0.9334], ["O", 0.8377, 0.6615, 0.6649], ["O", 0.4338, 0.0871, 0.7778], ["Zr", 0.1244, 0.6741, 0.9403], ["O", 0.4169, 0.4732, 0.7456], ["O", 0.0137, 0.6336, 0.723], ["Zr", 0.2156, 0.2764, 0.7655], ["O", 0.2494, 0.768, 0.7858], ["O", 0.85, 0.6588, 0.9636], ["Y", 0.7993, 0.5885, 0.8111], ["O", 0.3283, 0.6697, 0.6643], ["Zr", 0.7003, 0.5394, 0.9333], ["O", 0.9499, 0.5159, 0.7872], ["O", 0.8358, 0.3284, 0.716], ["Zr", 0.5831, 0.6599, 0.7643]]}, "structure_after_r2scan": {"lattice_angstrom": [[9.228, 5.328, 0.0], [-9.228, 5.328, 0.0], [0.0, 0.0, 43.642]], "sites_fractional": [["Si", 0.9989, 0.5029, 0.6285], ["Si", 0.1651, 0.8328, 0.6272], ["Si", 0.9951, 0.9956, 0.6291], ["Si", 0.1611, 0.329, 0.6298], ["Si", 0.3318, 0.6653, 0.6273], ["Si", 0.3358, 0.1706, 0.6296], ["Si", 0.4966, 0.4982, 0.629], ["Si", 0.664, 0.8327, 0.6277], ["Si", 0.4986, 0.9996, 0.6278], ["Si", 0.6675, 0.3343, 0.6272], ["Si", 0.832, 0.6647, 0.6271], ["Si", 0.8295, 0.1656, 0.6291], ["C", 0.1654, 0.6664, 0.6132], ["C", 0.3324, 0.0016, 0.6143], ["C", 0.1646, 0.1641, 0.6152], ["C", 0.3295, 0.4965, 0.6145], ["C", 0.4985, 0.8329, 0.6136], ["C", 0.5005, 0.3342, 0.614], ["C", 0.6644, 0.6652, 0.6141], ["C", 0.8319, 0.0008, 0.6143], ["C", 0.6656, 0.1665, 0.6136], ["C", 0.8329, 0.5, 0.6132], ["C", 0.9978, 0.8321, 0.6135], ["C", 0.9969, 0.3333, 0.615], ["Si", 0.1661, 0.6663, 0.5702], ["Si", 0.3332, 0.0006, 0.5706], ["Si", 0.1663, 0.166, 0.5711], ["Si", 0.3323, 0.4988, 0.5708], ["Si", 0.4998, 0.8333, 0.5703], ["Si", 0.4998, 0.3333, 0.5705], ["Si", 0.666, 0.666, 0.5705], ["Si", 0.8334, 0.0006, 0.5707], ["Si", 0.6667, 0.1666, 0.5703], ["Si", 0.8334, 0.5, 0.57], ["Si", 0.9996, 0.8332, 0.5703], ["Si", 0.9994, 0.3333, 0.5709], ["C", 0.1667, 0.5, 0.5559], ["C", 0.3333, 0.8333, 0.5559], ["C", 0.1667, 1.0, 0.5559], ["C", 0.3333, 0.3333, 0.5559], ["C", 0.5, 0.6667, 0.5559], ["C", 0.5, 0.1667, 0.5559], ["C", 0.6667, 0.5, 0.5559], ["C", 0.8333, 0.8333, 0.5559], ["C", 0.6667, 1.0, 0.5559], ["C", 0.8333, 0.3333, 0.5559], ["C", 0.0, 0.6667, 0.5559], ["C", 0.0, 0.1667, 0.5559], ["Si", 0.1667, 0.5, 0.5125], ["Si", 0.3333, 0.8333, 0.5125], ["Si", 0.1667, 1.0, 0.5125], ["Si", 0.3333, 0.3333, 0.5125], ["Si", 0.5, 0.6667, 0.5125], ["Si", 0.5, 0.1667, 0.5125], ["Si", 0.6667, 0.5, 0.5125], ["Si", 0.8333, 0.8333, 0.5125], ["Si", 0.6667, 1.0, 0.5125], ["Si", 0.8333, 0.3333, 0.5125], ["Si", 0.0, 0.6667, 0.5125], ["Si", 0.0, 0.1667, 0.5125], ["C", 0.1667, 0.6667, 0.4981], ["C", 0.3333, 0.0, 0.4981], ["C", 0.1667, 0.1667, 0.4981], ["C", 0.3333, 0.5, 0.4981], ["C", 0.5, 0.8333, 0.4981], ["C", 0.5, 0.3333, 0.4981], ["C", 0.6667, 0.6667, 0.4981], ["C", 0.8333, 0.0, 0.4981], ["C", 0.6667, 0.1667, 0.4981], ["C", 0.8333, 0.5, 0.4981], ["C", 0.0, 0.8333, 0.4981], ["C", 0.0, 0.3333, 0.4981], ["Si", 0.1667, 0.6667, 0.4548], ["Si", 0.3333, 0.0, 0.4548], ["Si", 0.1667, 0.1667, 0.4548], ["Si", 0.3333, 0.5, 0.4548], ["Si", 0.5, 0.8333, 0.4548], ["Si", 0.5, 0.3333, 0.4548], ["Si", 0.6667, 0.6667, 0.4548], ["Si", 0.8333, 0.0, 0.4548], ["Si", 0.6667, 0.1667, 0.4548], ["Si", 0.8333, 0.5, 0.4548], ["Si", 0.0, 0.8333, 0.4548], ["Si", 0.0, 0.3333, 0.4548], ["C", 1.0, 0.5, 0.4406], ["C", 0.1667, 0.8333, 0.4406], ["C", 0.0, 0.0, 0.4406], ["C", 0.1667, 0.3333, 0.4406], ["C", 0.3333, 0.6667, 0.4406], ["C", 0.3333, 0.1667, 0.4406], ["C", 0.5, 0.5, 0.4406], ["C", 0.6667, 0.8333, 0.4406], ["C", 0.5, 1.0, 0.4406], ["C", 0.6667, 0.3333, 0.4406], ["C", 0.8333, 0.6667, 0.4406], ["C", 0.8333, 0.1667, 0.4406], ["Si", 1.0, 0.5, 0.3972], ["Si", 0.1667, 0.8333, 0.3972], ["Si", 0.0, 0.0, 0.3972], ["Si", 0.1667, 0.3333, 0.3972], ["Si", 0.3333, 0.6667, 0.3972], ["Si", 0.3333, 0.1667, 0.3972], ["Si", 0.5, 0.5, 0.3972], ["Si", 0.6667, 0.8333, 0.3972], ["Si", 0.5, 1.0, 0.3972], ["Si", 0.6667, 0.3333, 0.3972], ["Si", 0.8333, 0.6667, 0.3972], ["Si", 0.8333, 0.1667, 0.3972], ["C", 0.1667, 0.6667, 0.3827], ["C", 0.3333, 0.0, 0.3827], ["C", 0.1667, 0.1667, 0.3827], ["C", 0.3333, 0.5, 0.3827], ["C", 0.5, 0.8333, 0.3827], ["C", 0.5, 0.3333, 0.3827], ["C", 0.6667, 0.6667, 0.3827], ["C", 0.8333, 0.0, 0.3827], ["C", 0.6667, 0.1667, 0.3827], ["C", 0.8333, 0.5, 0.3827], ["C", 0.0, 0.8333, 0.3827], ["C", 0.0, 0.3333, 0.3827], ["H", 0.1667, 0.6667, 0.3582], ["H", 0.3333, 0.0, 0.3582], ["H", 0.1667, 0.1667, 0.3582], ["H", 0.3333, 0.5, 0.3582], ["H", 0.5, 0.8333, 0.3582], ["H", 0.5, 0.3333, 0.3582], ["H", 0.6667, 0.6667, 0.3582], ["H", 0.8333, 0.0, 0.3582], ["H", 0.6667, 0.1667, 0.3582], ["H", 0.8333, 0.5, 0.3582], ["H", 0.0, 0.8333, 0.3582], ["H", 0.0, 0.3333, 0.3582], ["Si", 0.9995, 0.4977, 0.0], ["Si", 0.1679, 0.8389, 0.0019], ["Si", 0.9988, 0.0006, 0.9991], ["Si", 0.1714, 0.3323, 0.9961], ["Si", 0.3282, 0.6689, 0.0006], ["Si", 0.3401, 0.168, 0.9997], ["Si", 0.5052, 0.5018, 0.999], ["Si", 0.6633, 0.8291, 0.9997], ["Si", 0.5031, 0.0008, 0.0004], ["Si", 0.6696, 0.3352, 0.0005], ["Si", 0.8377, 0.6667, 0.0011], ["Si", 0.8322, 0.1621, 0.9965], ["C", 0.1637, 0.6674, 0.0151], ["C", 0.3372, 0.002, 0.0149], ["C", 0.1701, 0.1667, 0.0129], ["C", 0.3359, 0.5019, 0.0121], ["C", 0.4988, 0.8323, 0.0143], ["C", 0.5025, 0.3358, 0.0141], ["C", 0.6689, 0.666, 0.0142], ["C", 0.8311, 0.9976, 0.0135], ["C", 0.67, 0.1683, 0.0137], ["C", 0.8351, 0.4991, 0.0149], ["C", 0.0002, 0.8358, 0.0147], ["C", 0.0021, 0.3305, 0.0118], ["Si", 0.1659, 0.6666, 0.058], ["Si", 0.3341, 0.0006, 0.0579], ["Si", 0.1671, 0.1667, 0.0568], ["Si", 0.3337, 0.4999, 0.0567], ["Si", 0.4998, 0.8332, 0.0576], ["Si", 0.5002, 0.3339, 0.0576], ["Si", 0.6669, 0.6664, 0.0576], ["Si", 0.8328, 0.9996, 0.057], ["Si", 0.6679, 0.1671, 0.0572], ["Si", 0.8336, 0.4994, 0.0579], ["Si", 0.9996, 0.8339, 0.0578], ["Si", 0.0002, 0.332, 0.0563], ["C", 0.1667, 0.5, 0.072], ["C", 0.3333, 0.8333, 0.072], ["C", 0.1667, 1.0, 0.072], ["C", 0.3333, 0.3333, 0.072], ["C", 0.5, 0.6667, 0.072], ["C", 0.5, 0.1667, 0.072], ["C", 0.6667, 0.5, 0.072], ["C", 0.8333, 0.8333, 0.072], ["C", 0.6667, 1.0, 0.072], ["C", 0.8333, 0.3333, 0.072], ["C", 0.0, 0.6667, 0.072], ["C", 0.0, 0.1667, 0.072], ["Si", 0.1667, 0.5, 0.1154], ["Si", 0.3333, 0.8333, 0.1154], ["Si", 0.1667, 1.0, 0.1154], ["Si", 0.3333, 0.3333, 0.1154], ["Si", 0.5, 0.6667, 0.1154], ["Si", 0.5, 0.1667, 0.1154], ["Si", 0.6667, 0.5, 0.1154], ["Si", 0.8333, 0.8333, 0.1154], ["Si", 0.6667, 1.0, 0.1154], ["Si", 0.8333, 0.3333, 0.1154], ["Si", 0.0, 0.6667, 0.1154], ["Si", 0.0, 0.1667, 0.1154], ["C", 0.1667, 0.6667, 0.1298], ["C", 0.3333, 0.0, 0.1298], ["C", 0.1667, 0.1667, 0.1298], ["C", 0.3333, 0.5, 0.1298], ["C", 0.5, 0.8333, 0.1298], ["C", 0.5, 0.3333, 0.1298], ["C", 0.6667, 0.6667, 0.1298], ["C", 0.8333, 0.0, 0.1298], ["C", 0.6667, 0.1667, 0.1298], ["C", 0.8333, 0.5, 0.1298], ["C", 0.0, 0.8333, 0.1298], ["C", 0.0, 0.3333, 0.1298], ["Si", 0.1667, 0.6667, 0.1731], ["Si", 0.3333, 0.0, 0.1731], ["Si", 0.1667, 0.1667, 0.1731], ["Si", 0.3333, 0.5, 0.1731], ["Si", 0.5, 0.8333, 0.1731], ["Si", 0.5, 0.3333, 0.1731], ["Si", 0.6667, 0.6667, 0.1731], ["Si", 0.8333, 0.0, 0.1731], ["Si", 0.6667, 0.1667, 0.1731], ["Si", 0.8333, 0.5, 0.1731], ["Si", 0.0, 0.8333, 0.1731], ["Si", 0.0, 0.3333, 0.1731], ["C", 1.0, 0.5, 0.1874], ["C", 0.1667, 0.8333, 0.1874], ["C", 0.0, 0.0, 0.1874], ["C", 0.1667, 0.3333, 0.1874], ["C", 0.3333, 0.6667, 0.1874], ["C", 0.3333, 0.1667, 0.1874], ["C", 0.5, 0.5, 0.1874], ["C", 0.6667, 0.8333, 0.1874], ["C", 0.5, 1.0, 0.1874], ["C", 0.6667, 0.3333, 0.1874], ["C", 0.8333, 0.6667, 0.1874], ["C", 0.8333, 0.1667, 0.1874], ["Si", 1.0, 0.5, 0.2308], ["Si", 0.1667, 0.8333, 0.2308], ["Si", 0.0, 0.0, 0.2308], ["Si", 0.1667, 0.3333, 0.2308], ["Si", 0.3333, 0.6667, 0.2308], ["Si", 0.3333, 0.1667, 0.2308], ["Si", 0.5, 0.5, 0.2308], ["Si", 0.6667, 0.8333, 0.2308], ["Si", 0.5, 1.0, 0.2308], ["Si", 0.6667, 0.3333, 0.2308], ["Si", 0.8333, 0.6667, 0.2308], ["Si", 0.8333, 0.1667, 0.2308], ["C", 0.1667, 0.6667, 0.2452], ["C", 0.3333, 0.0, 0.2452], ["C", 0.1667, 0.1667, 0.2452], ["C", 0.3333, 0.5, 0.2452], ["C", 0.5, 0.8333, 0.2452], ["C", 0.5, 0.3333, 0.2452], ["C", 0.6667, 0.6667, 0.2452], ["C", 0.8333, 0.0, 0.2452], ["C", 0.6667, 0.1667, 0.2452], ["C", 0.8333, 0.5, 0.2452], ["C", 0.0, 0.8333, 0.2452], ["C", 0.0, 0.3333, 0.2452], ["H", 0.1667, 0.6667, 0.2697], ["H", 0.3333, 0.0, 0.2697], ["H", 0.1667, 0.1667, 0.2697], ["H", 0.3333, 0.5, 0.2697], ["H", 0.5, 0.8333, 0.2697], ["H", 0.5, 0.3333, 0.2697], ["H", 0.6667, 0.6667, 0.2697], ["H", 0.8333, 0.0, 0.2697], ["H", 0.6667, 0.1667, 0.2697], ["H", 0.8333, 0.5, 0.2697], ["H", 0.0, 0.8333, 0.2697], ["H", 0.0, 0.3333, 0.2697], ["O", 0.7383, 0.7129, 0.9083], ["O", 0.5252, 0.5106, 0.9597], ["O", 0.2491, 0.6895, 0.9012], ["O", 0.7083, 0.8382, 0.7329], ["O", 0.125, 0.4081, 0.7783], ["O", 0.8891, 0.3978, 0.8568], ["O", 0.3062, 0.6733, 0.9629], ["O", 0.2666, 0.2104, 0.7257], ["O", 0.1128, 0.048, 0.779], ["Zr", 0.199, 0.6902, 0.6933], ["O", 0.6809, 0.3401, 0.6653], ["O", 0.5086, 0.0113, 0.6653], ["O", 0.4634, 0.5917, 0.8282], ["O", 0.1404, 0.3108, 0.6671], ["Zr", 0.9563, 0.358, 0.8146], ["Zr", 0.086, 0.6141, 0.8659], ["Zr", 0.0236, 0.1064, 0.8586], ["O", 0.0033, 0.5083, 0.9622], ["O", 0.1901, 0.3273, 0.9589], ["O", 0.9896, 0.1585, 0.7396], ["O", 0.3481, 0.0185, 0.9095], ["O", 0.98, 0.6894, 0.8436], ["O", 0.644, 0.8103, 0.9622], ["O", 0.9635, 0.1798, 0.8221], ["O", 0.82, 0.1406, 0.9594], ["Zr", 0.6102, 0.2528, 0.7692], ["O", 0.58, 0.2985, 0.7196], ["O", 0.5177, 0.8521, 0.8436], ["Zr", 0.3978, 0.3994, 0.8499], ["O", 0.0143, 0.9951, 0.9026], ["O", 0.9807, 0.9737, 0.667], ["O", 0.2612, 0.807, 0.847], ["O", 0.6853, 0.5884, 0.7163], ["O", 0.6083, 0.0763, 0.7387], ["Y", 0.1802, 0.0091, 0.6976], ["O", 0.6223, 0.3552, 0.9034], ["O", 0.623, 0.1141, 0.8948], ["O", 0.726, 0.2643, 0.8076], ["Zr", 0.9979, 0.2777, 0.7012], ["Zr", 0.6499, 0.2642, 0.861], ["O", 0.4544, 0.0907, 0.848], ["Zr", 0.3608, 0.705, 0.8168], ["O", 0.7898, 0.7518, 0.7823], ["O", 0.2189, 0.2593, 0.8772], ["O", 0.1684, 0.8489, 0.9643], ["O", 0.8128, 0.9502, 0.8709], ["Y", 0.2547, 0.9816, 0.8161], ["O", 0.586, 0.3986, 0.8433], ["O", 0.996, 0.0058, 0.9616], ["O", 0.3454, 0.1835, 0.6675], ["Zr", 0.1105, 0.5722, 0.7572], ["O", 0.7536, 0.7022, 0.8474], ["O", 0.1623, 0.5259, 0.8343], ["O", 0.2997, 0.291, 0.8096], ["O", 0.6662, 0.3436, 0.9624], ["Zr", 0.6378, 0.1583, 0.6952], ["O", 0.6687, 0.8312, 0.6651], ["Zr", 0.4262, 0.9231, 0.8809], ["O", 0.9719, 0.8826, 0.7234], ["O", 0.1226, 0.4685, 0.7167], ["Zr", 0.6103, 0.7489, 0.8658], ["O", 0.998, 0.5185, 0.6666], ["O", 0.307, 0.6977, 0.7329], ["O", 0.6245, 0.4451, 0.7756], ["O", 0.9834, 0.6661, 0.9037], ["Zr", 0.4145, 0.8961, 0.7522], ["Y", 0.7991, 0.9651, 0.9295], ["O", 0.1638, 0.8307, 0.6649], ["Zr", 0.4465, 0.3747, 0.7052], ["O", 0.5532, 0.8389, 0.9033], ["Y", 0.1875, 0.1512, 0.9319], ["Zr", 0.8215, 0.5031, 0.699], ["Zr", 0.9211, 0.7974, 0.8772], ["Zr", 0.9187, 0.9511, 0.7595], ["O", 0.3622, 0.1719, 0.9617], ["O", 0.0721, 0.9644, 0.8444], ["O", 0.5091, 0.0093, 0.963], ["Zr", 0.7913, 0.7989, 0.6936], ["O", 0.301, 0.9147, 0.7178], ["O", 0.4902, 0.4898, 0.6665], ["O", 0.4917, 0.759, 0.7774], ["O", 0.4624, 0.5489, 0.8868], ["O", 0.82, 0.1673, 0.6679], ["Y", 0.4464, 0.6461, 0.9316], ["Zr", 0.5307, 0.1584, 0.9337], ["O", 0.8315, 0.6582, 0.6655], ["O", 0.4235, 0.0779, 0.779], ["Zr", 0.1276, 0.6844, 0.9392], ["O", 0.4085, 0.4657, 0.7445], ["O", 0.006, 0.6294, 0.7227], ["Zr", 0.2138, 0.274, 0.7675], ["O", 0.2471, 0.7745, 0.7855], ["O", 0.842, 0.6562, 0.9636], ["Y", 0.7852, 0.5738, 0.8122], ["O", 0.3262, 0.6682, 0.6645], ["Zr", 0.6958, 0.5306, 0.9335], ["O", 0.9447, 0.5159, 0.7869], ["O", 0.8344, 0.3257, 0.7148], ["Zr", 0.5977, 0.6501, 0.7582]]}, "definitions": "The barrier for holes is the channel's valence edge less the insulator's, and that for electrons is the insulator's conduction edge less the channel's. By our own rule, the glass's valence edge passes over one filled level for every 20 anions, which in oxides usually puts it 0.2 to 0.7 eV under the highest, and with nitrogen can put it further. Its conduction edge passes over up to as many empty levels that are spread over fewer than ten atoms.", "run_times": ["r²SCAN and HSE06 on the channel's crystal (8 atoms): 8 s on 16 vCPUs (Intel Xeon).", "melt, quench and vibrations of the glass with PET-MAD, 6 runs (87 atoms): 726 to 2,023 s each on 4 vCPUs (AMD EPYC, Intel Xeon).", "r²SCAN relaxation of the glass in the DFT code, 6 runs (87 atoms): 100 to 357 s each on 16 vCPUs (AMD EPYC, Intel Xeon).", "levels of the glass in the DFT code, once with HSE06 and twice with dielectric-dependent PBE0, 6 runs (87 atoms): 132 to 382 s each on 16 vCPUs (AMD EPYC).", "melt and quench of the insulator on the channel with PET-MAD, 10 runs (267 atoms): 751 to 1,616 s each on 16 vCPUs (AMD EPYC, Intel Xeon).", "r²SCAN relaxation of the stack in the DFT code, 10 runs (363 atoms): 174 to 287 s each on 16 vCPUs (AMD EPYC, Intel Xeon)."]}